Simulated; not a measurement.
{"formula": "Ba3MgSb2O9", "space_group": "P6_3/mmc", "property": "point defect", "of": {"defect": "Sb vacancy"}, "method": {"name": "r²SCAN supercell at one k-point, searched from several starting structures in PBEsol, corrected for its size, and set against HSE06's band edges", "program": "VASP 6.6.1, with our DFT code for the band edges and the permittivity, our DFT code for the search for higher spins, and pydefect 0.10.1 for the correction", "known_error": "This sort of defect wasn't checked systematically, but donors' levels deeper than 0.1 eV were 0.4 eV from measured ones on average, and anion vacancies' 0.6 eV, and localised holes were up to 0.8 eV too deep; formation energies were 0.5 eV off for Schottky and Frenkel pairs, nearly all in halides, and a like calculation of neutral oxygen vacancies was 0.8 eV off."}, "notes": ["Charges from +3 to −5 were calculated, in a supercell of 90 atoms whose images lie 10.1 Å apart. There, at one mean-value k-point, away from Γ, VASP relaxed 75 defect structures with PBEsol, and then, with r²SCAN, the best at each charge that the defect held. A relaxation stops, often at its first step in the second functional, once it is predicted to gain under 4 meV more in the first or 8 meV in the second, and that gain is counted. One that runs out of steps may have up to 50 meV left. The size correction (after Kumagai and Oba) uses a static permittivity of 16 to 20 by axis.", "The remaining notes are on the crystal's structure and ground state.", "The gap in r²SCAN is typically 20 to 30% too narrow, by our tests."], "caution": "Some of these results are doubtful; see the notes after them.", "structure": {"cell": {"a": 5.859, "c": 14.459}, "sites": [["Ba", "2b", 0, 0, 0.25], ["Ba", "4f", "1/3", "2/3", 0.0891], ["Mg", "2a", 0, 0, 0], ["Sb", "4f", "1/3", "2/3", 0.6512], ["O", "6h", 0.5185, 0.037, 0.25], ["O", "12k", 0.1692, 0.3384, 0.5837]], "relaxed_in": "r²SCAN", "starting_structure": "a measured one from the Crystallography Open Database"}, "values": {"host_band_gap_eV": 4.82, "stable_charges": null, "transition_levels": [{"charges": "+3/+2", "above_valence_band_eV": null, "below_conduction_band_eV": null}, {"charges": "+2/+1", "above_valence_band_eV": 1.2, "below_conduction_band_eV": 3.61}, {"charges": "+1/0", "above_valence_band_eV": 1.25, "below_conduction_band_eV": 3.57}, {"charges": "0/-1", "above_valence_band_eV": 1.87, "below_conduction_band_eV": 2.95}, {"charges": "-1/-2", "above_valence_band_eV": 2.57, "below_conduction_band_eV": 2.24}, {"charges": "-2/-4", "above_valence_band_eV": null, "below_conduction_band_eV": null}, {"charges": "-4/-5", "above_valence_band_eV": 3.11, "below_conduction_band_eV": 1.71, "kind": "hole localised at the defect"}], "formation_energy_with_fermi_level_at_valence_band_top_eV": {"+3": null, "+2": 1.75, "+1": 2.96, "0": 4.2, "-1": 6.07, "-2": 8.64, "-3": 11.68, "-4": 13.99, "-5": 17.09}, "formation_energy_with_fermi_level_in_mid_gap_eV": 3.66, "growth_for_these_energies": {"favours_the_defect": "most", "chemical_potentials_from_elements_at_0_K_eV": {"Sb": -5.0}, "in_equilibrium_with": ["O₂ gas at 1000 K and 1 bar", "solid MgO from the Materials Project", "solid BaO from the Materials Project"]}, "opposite_growth": {"chemical_potentials_from_elements_at_0_K_eV": {"Sb": 0.0}, "in_equilibrium_with": ["elemental Sb"], "adds_to_formation_energy_eV": 5.0}, "unpaired_electrons": {"+3": 2, "+2": 1, "+1": 0, "0": 1, "-1": 0, "-2": 1, "-4": 1, "-5": null}, "capture_of_a_carrier": {"charge_before": -2, "captures": "hole", "zero_phonon_line_eV": 2.57, "relaxation_energy_eV": 1.62, "mean_phonon_energy_meV": 27, "huang_rhys_factor": 59.3, "classical_barrier_to_nonradiative_capture_eV": 0.14, "emission_peak_if_radiative_eV": 0.95, "emission_width_at_300_K_eV": 0.71}}, "ground_state": {"method": "r²SCAN", "program": "our DFT code", "energy_above_hull_meV_per_atom": 0, "magnetic_order": "none"}, "notes_on_the_results": {"notes": ["Aligned by the mean electrostatic potential, HSE06's valence-band top lies 0.83 eV below r²SCAN's, and its conduction-band bottom 0.29 eV above r²SCAN's, whose gap is 3.70 eV with the supercell's settings. These values leave out spin–orbit coupling, which hardly changes the ground state's gap. Unless it is said below, a deep level stays put while those edges move, so its depth changes by that edge's shift.", "The level (−2/−4) isn't settled, since if the localised hole comes out too deep, it comes out too near the valence band. The crossing (−2/−5) doesn't depend on that, and lies 2.82 eV above the valence-band top. At the level (−4/−5) the hole is localised on a single O (one with 4 Ba and 1 Mg neighbours). Its energy is taken from the orbital that it empties, in the distorted cell with that orbital filled, since r²SCAN would spread it out, and moves with the valence-band top from r²SCAN to HSE06.", "At a charge of −5, its 6 nearest O (at first 1.93 to 2.07 Å away) move about 0.25 Å outwards. At a charge of −2, with one unpaired electron and 77% of the atoms' spin on two O, one O atom nearby moves 1.9 Å, and then has 1 O at 1.41 Å. At a charge of −1, one O atom nearby moves 1.7 Å, into the empty site, and then has 2 O at 1.48 Å. At a charge of 0, with one unpaired electron and 81% of the atoms' spin on four O, one O atom nearby moves 1.7 Å, into the empty site, and then has 2 O at 1.40 Å. At a charge of +1, one O atom nearby moves 1.6 Å, and then has 1 O at 1.39 Å, while one other O atom moves 1.1 Å towards the site, and 4 atoms have between them formed 2 O–O bonds of 1.40 Å. At a charge of −4 the defect has the localised hole. 71% of its orbital is on one O, with 10% on another O nearby. The first O's bond to Mg, of 1.96 Å, lengthens by 0.08 Å, and its 4 bonds to Ba, of 2.61 to 2.68 Å, lengthen by between 0.08 and 0.16 Å.", "Where a closed shell's last filled and first empty orbitals lay close in energy and were at least partly localised, our DFT code relaxed it in r²SCAN both without spin and as a triplet. For the charge of +3, where they lay 0.50 eV apart, the triplet was then relaxed in VASP too, and there it lies 0.35 eV lower than the closed shell, and so takes its place. No state with opposed spins and no net moment was sought.", "At a charge of −2 the defect can capture a hole from the valence-band top, which frees 2.57 eV. The atoms then move, and give 1.62 eV to phonons, so the emission peaks at 0.95 eV. Of that relaxation, 0.34 eV is the correction for the cell's size, mostly for the ions' polarisation beyond it. The motion and its forces are only those within the cell. By the forces that set off that motion, the phonons' mean energy is 27 meV, and so the Huang–Rhys factor is 59. That makes the band 0.50 eV wide at half its height in the cold, and 0.71 eV at 300 K. The two states' parabolas cross 0.14 eV up, which is the classical barrier to capture without light. Any error in HSE06's gap passes into these energies. Stiff modes rule the phonons' mean energy, so the Huang–Rhys factor is a lower bound. The hole is taken from its band's edge, though by this method it first traps itself in this crystal, by 0.45 eV, which would lower the zero-phonon line by as much. In our tests in GaN, this method's emission peaks were 0.15 to 0.9 eV too low.", "At a charge of −3 or above, the vacancy's holes can bond the anions around it in many ways. So further starting structures brought those anions together, or moved one towards the empty site. The most promising new structures, if any, were also relaxed in r²SCAN, and count where it finds them clearly lower. A still lower one isn't ruled out. At a charge of −5 the correction for the cell's size is 4.1 eV. It takes the charge as a point, and hasn't been tested here at so high a charge, so what rests on that state is less sure than usual.", "This method gives each carrier all of its band edge's move from r²SCAN to HSE06, or none of it, though a carrier may really take a part. Carriers that several atoms near the defect share are given none, which may leave the calculated state too low at a charge of +3, +2, +1, 0 and −3. So the energy at a charge of +3 turns on that, and isn't settled. That leaves the list of stable charges and the level (+3/+2) unsettled.", "By this method a hole also traps itself in the perfect crystal, by 0.45 eV, so no more than the rest of its depth binds it to the defect.", "These numbers aren't settled, and are only for information. The charges that came out stable are +3, +2, +1, 0, −1, −2, −4 and −5. With the Fermi level at the valence-band top, the formation energy came out at 0.94 eV at a charge of +3. Counted from the valence-band top, the runs put the level (+3/+2) at 0.81 eV and the level (−2/−4) at 2.67 eV.", "O₂ is taken as no richer than at 1000 K and 1 bar, and all else is at 0 K. With the Fermi level near enough to the conduction-band bottom its energy is below zero, so it would form until it had pushed the Fermi level back.", "The size correction reaches 4.1 eV, so the energy at a charge of −3 and −5 is less sure. The charge +1 is stable by only 0.02 eV, which is within this method's error, so it may not be stable at all. Its structure at a charge of +3 and +2 isn't described here, and may differ by bonds that are broken or made. Only the nearest neighbours are listed, so longer bonds may be left out. HSE06 often makes so wide a gap too narrow, by a few tenths of an eV or, in the widest, by over 2 eV, so levels may lie further from one edge or both than is given, and one just inside the true gap may be missed. The edges' error also passes into the formation energies of charged states, and of those with a shallow or localised carrier.", "Separate calculations, on this crystal or similar ones, suggest that, at a charge of −5, the vacancy may have a lower structure than this search found, in which an atom of another element has left its own site for the empty one. So the values that this is estimated to change most aren't given, and others may be off by some tenths of an eV. The other values and notes are for the structures that were found, which may persist behind a barrier that wasn't calculated."]}, "run_times": {"this_property": ["Our DFT code, HSE06 single point with band energies (30 atoms, 32 k-points, bands at 1 k-point): 1.9 min on 16 vCPUs (AMD EPYC).", "Our DFT code, r²SCAN single point with band energies (30 atoms, 50 k-points, bands at 4 k-points): 24 s on 4 vCPUs (AMD EPYC).", "Our DFT code, r²SCAN DFPT Γ-point phonons, permittivity and Born charges with their ground state (30 atoms, 32 k-points, further k-points of its own for the field's response): 2.5 min on 16 vCPUs (Intel Xeon).", "pydefect, finite-size charge corrections, 98 runs: 2 to 7 s each on 4 vCPUs, summing to 4.0 min.", "Our DFT code, r²SCAN relaxation of a supercell's atoms, to compare its spins, 2 runs (89 atoms, 1 k-point): 2.0 min (4 steps) and 4.5 min (spin-polarised, 7 steps) on 4 vCPUs (Intel Xeon).", "Its runs, timed or not, include those on the perfect crystal, and any on an element, but not those behind its hull of competing phases."]}}